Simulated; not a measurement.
{"material": "amorphous Hf₀.₉Al₀.₁O₁.₉₅ on Ge", "family": "amorphous insulators on silicon, germanium and other cubic channels", "design": {"channel": "Ge", "host": "Hf", "guest": "Al", "share": 0.1, "nitrogen": 0}, "what": "one periodic stack of amorphous Hf₀.₉Al₀.₁O₁.₉₅ and Ge(001), with two interfaces", "formula": "Al4Hf38Ge88O98", "method": "A stack is periodic, with two abrupt interfaces on Ge(001), and has no native oxide, interlayer, hydrogen or fixed charge. The insulator has just enough extra anions to take the electrons of the faces' cut bonds. The insulator was melted and quenched between the faces by the learned potential PET-MAD, with every mass set to 25 u, under restraints that keep the channel whole, its back bonds free of anions, the anions apart and the film unpolarised. Then r²SCAN relaxed it for up to about eight steps at one k-point, with the channel's inner planes held, and lined up the two sides by the potentials at their atoms. The insulator's edges are medians over 6 cells of the glass alone, which PET-MAD quenched and r²SCAN relaxed. They are from PBE0 with 1/ε∞ of exact exchange, in one snapshot of PET-MAD's zero-point and 300 K vibrations. The channel's edges are HSE06's at r²SCAN's lattice, with the valence edge raised as spin–orbit coupling raises r²SCAN's. The code is our DFT code, but for the channel's lattice and spin–orbit shift and the glass's ε∞, which are VASP's.", "check_against_measurements": {"summary": "This method failed its check, against internal photoemission from one group on 12 channels and photoemission from seven groups on silicon. Between channels, a change in the insulator's conduction edge over the channel's valence edge was 0.68 eV off (root mean square), where 0.5 was allowed and predicting no change gives 0.70. A change of insulator was 0.69 eV off for electrons, against 0.64, and 0.87 for holes, against 0.92. Without silica, both were about twice as far off as predicting no change. Against internal photoemission, the conduction edges of insulators other than silica lay 0.5 eV too low on silicon, on average, and 0.5 eV too high on germanium. Barriers for holes were 0.7 eV too high on average, and Al₂O₃'s and HfO₂'s on silicon 0.9 to 2.3 eV too high. Nine of the alloy channels weren't compared, SiGe among them. The channel's gap, which the barrier for electrons subtracts, is unchecked, as are the density, the permittivity and the bonds.", "properties": {}}, "caveats": ["The potential feels no long-range field, and it sets where the ions near the interface end up, and so the interface's dipole. Melting eight pairs again in r²SCAN moved their mean barriers by up to 0.7 eV, and the standard errors leave that out.", "A stack has a gap if r²SCAN gives it over 0.3 eV at its one k-point. The others are averaged in, and the mean is unsound if they are the majority.", "By our own rule, a cell is partly crystallised if its cations' strongest Bragg peak is over half a perfect crystal's. Glassy ones have 0.15 to 0.4 of it, and some lie between.", "The hybrid's gaps of these glasses can miss those of real films by about 2 eV either way. Silica's is 9.9 eV against a measured 8.9 (Afanas'ev and Stesmans, 2000)."], "against_photoemission": "This very pair wasn't compared. In the check's HfO₂ on Ge, the insulator's conduction edge over the channel's valence edge is 0.52 eV above one group's measured value, and the barrier for holes is within 0.1 eV of what follows from that group's gap of the insulator. This design may miss by another amount.", "this_stack": {"electron_barrier_ev": 3.036, "hole_barrier_ev": 2.413, "r2scan_gap_at_one_k_point_ev": 0.918}, "mean_of_all_stacks": {"electron_barrier_ev": 2.738, "hole_barrier_ev": 2.711, "percent_with_a_gap": 80.0}, "partly_crystallised": false, "strongest_bragg_peak_of_the_cations": 0.26, "mean_atom_of_the_channel_faces": {"bonds_to_insulator_anions": 2.062, "bonds_to_insulator_cations": 0.0, "bonds_along_the_face": 0.0, "share_with_under_four_bonds": 0.0}, "largest_force_left_ev_angstrom": 0.064, "quench_ps": 13.8, "structure_from_learned_potential": {"lattice_angstrom": [[11.361, 0.0, 0.0], [0.0, 11.361, 0.0], [0.0, 0.0, 32.391]], "sites_fractional": [["Ge", 0.0031, 0.986, 0.432], ["Ge", 0.2844, 0.2443, 0.4456], ["Ge", 0.9782, 0.4786, 0.4416], ["Ge", 0.2612, 0.7784, 0.4449], ["Ge", 0.4926, 0.9795, 0.4332], ["Ge", 0.7507, 0.2661, 0.4403], ["Ge", 0.4618, 0.4835, 0.444], ["Ge", 0.7853, 0.7846, 0.4398], ["Ge", 0.128, 0.3599, 0.4026], ["Ge", 0.3863, 0.1283, 0.3928], ["Ge", 0.1355, 0.8719, 0.3907], ["Ge", 0.3649, 0.6269, 0.3992], ["Ge", 0.615, 0.384, 0.3981], ["Ge", 0.8718, 0.1276, 0.3971], ["Ge", 0.632, 0.8663, 0.3925], ["Ge", 0.8763, 0.6248, 0.3975], ["Ge", 0.0006, 0.2495, 0.3532], ["Ge", 0.2562, 0.0049, 0.3501], ["Ge", 0.0002, 0.7471, 0.3514], ["Ge", 0.2425, 0.4969, 0.3548], ["Ge", 0.5055, 0.2561, 0.3507], ["Ge", 0.7498, 0.0027, 0.3512], ["Ge", 0.4972, 0.7437, 0.352], ["Ge", 0.7474, 0.5026, 0.3532], ["Ge", 0.125, 0.125, 0.3069], ["Ge", 0.375, 0.375, 0.3069], ["Ge", 0.125, 0.625, 0.3069], ["Ge", 0.375, 0.875, 0.3069], ["Ge", 0.625, 0.125, 0.3069], ["Ge", 0.875, 0.375, 0.3069], ["Ge", 0.625, 0.625, 0.3069], ["Ge", 0.875, 0.875, 0.3069], ["Ge", 0.0, 0.0, 0.2631], ["Ge", 0.25, 0.25, 0.2631], ["Ge", 0.0, 0.5, 0.2631], ["Ge", 0.25, 0.75, 0.2631], ["Ge", 0.5, 0.0, 0.2631], ["Ge", 0.75, 0.25, 0.2631], ["Ge", 0.5, 0.5, 0.2631], ["Ge", 0.75, 0.75, 0.2631], ["Ge", 0.125, 0.375, 0.2192], ["Ge", 0.375, 0.125, 0.2192], ["Ge", 0.125, 0.875, 0.2192], ["Ge", 0.375, 0.625, 0.2192], ["Ge", 0.625, 0.375, 0.2192], ["Ge", 0.875, 0.125, 0.2192], ["Ge", 0.625, 0.875, 0.2192], ["Ge", 0.875, 0.625, 0.2192], ["Ge", 0.0, 0.25, 0.1754], ["Ge", 0.25, 0.0, 0.1754], ["Ge", 0.0, 0.75, 0.1754], ["Ge", 0.25, 0.5, 0.1754], ["Ge", 0.5, 0.25, 0.1754], ["Ge", 0.75, 0.0, 0.1754], ["Ge", 0.5, 0.75, 0.1754], ["Ge", 0.75, 0.5, 0.1754], ["Ge", 0.125, 0.125, 0.1315], ["Ge", 0.375, 0.375, 0.1315], ["Ge", 0.125, 0.625, 0.1315], ["Ge", 0.375, 0.875, 0.1315], ["Ge", 0.625, 0.125, 0.1315], ["Ge", 0.875, 0.375, 0.1315], ["Ge", 0.625, 0.625, 0.1315], ["Ge", 0.875, 0.875, 0.1315], ["Ge", 0.9993, 0.0047, 0.0862], ["Ge", 0.2532, 0.2449, 0.087], ["Ge", 0.007, 0.4937, 0.0877], ["Ge", 0.2527, 0.7466, 0.0882], ["Ge", 0.5081, 0.9939, 0.088], ["Ge", 0.7501, 0.2494, 0.0873], ["Ge", 0.501, 0.4989, 0.0853], ["Ge", 0.749, 0.7507, 0.0865], ["Ge", 0.1289, 0.3659, 0.0429], ["Ge", 0.381, 0.1154, 0.0462], ["Ge", 0.1341, 0.8788, 0.0466], ["Ge", 0.3743, 0.6251, 0.0425], ["Ge", 0.6267, 0.369, 0.0414], ["Ge", 0.8752, 0.1326, 0.0415], ["Ge", 0.6314, 0.8779, 0.0404], ["Ge", 0.8814, 0.6229, 0.0471], ["Ge", 0.9884, 0.267, 0.9954], ["Ge", 0.2815, 0.9726, 0.0024], ["Ge", 0.9895, 0.7708, 0.0074], ["Ge", 0.2442, 0.4987, 0.0005], ["Ge", 0.5176, 0.216, 0.0001], ["Ge", 0.7492, 0.016, 0.9954], ["Ge", 0.4861, 0.7651, 0.9997], ["Ge", 0.7832, 0.4775, 0.0043], ["O", 0.8495, 0.0148, 0.7057], ["O", 0.7582, 0.5734, 0.8075], ["Hf", 0.7414, 0.3805, 0.6877], ["Hf", 0.6562, 0.006, 0.826], ["Hf", 0.926, 0.9026, 0.7555], ["O", 0.0221, 0.7618, 0.953], ["O", 0.9872, 0.5211, 0.4932], ["O", 0.4723, 0.086, 0.6282], ["O", 0.1329, 0.5714, 0.9728], ["O", 0.8108, 0.7946, 0.7131], ["O", 0.8094, 0.3336, 0.5555], ["O", 0.4691, 0.6501, 0.6823], ["Hf", 0.1143, 0.0995, 0.7993], ["O", 0.0732, 0.0216, 0.4797], ["O", 0.0651, 0.4184, 0.6373], ["O", 0.2107, 0.983, 0.8654], ["O", 0.9742, 0.8851, 0.644], ["O", 0.5365, 0.311, 0.88], ["O", 0.2404, 0.7032, 0.6922], ["O", 0.9198, 0.1108, 0.5639], ["O", 0.6018, 0.6839, 0.7614], ["O", 0.7615, 0.1154, 0.8636], ["O", 0.1566, 0.3236, 0.7122], ["O", 0.5787, 0.5793, 0.5932], ["O", 0.3954, 0.907, 0.7161], ["Hf", 0.9674, 0.9786, 0.5309], ["Al", 0.5888, 0.1163, 0.6632], ["O", 0.3754, 0.9447, 0.5531], ["O", 0.767, 0.7676, 0.9123], ["O", 0.9983, 0.6196, 0.6735], ["Hf", 0.0247, 0.4217, 0.6973], ["O", 0.9186, 0.863, 0.4496], ["Hf", 0.5713, 0.4703, 0.8468], ["O", 0.2174, 0.7975, 0.4974], ["O", 0.5448, 0.7036, 0.955], ["O", 0.2292, 0.0427, 0.9588], ["O", 0.0373, 0.9292, 0.807], ["O", 0.8779, 0.8777, 0.9923], ["Hf", 0.7663, 0.1654, 0.5422], ["O", 0.7625, 0.2655, 0.9259], ["O", 0.2463, 0.8417, 0.6295], ["Hf", 0.088, 0.7676, 0.662], ["Al", 0.6688, 0.659, 0.9302], ["O", 0.5602, 0.0315, 0.8788], ["Hf", 0.3749, 0.3487, 0.9133], ["O", 0.2459, 0.2512, 0.892], ["O", 0.7317, 0.5334, 0.9561], ["O", 0.1632, 0.2712, 0.799], ["Hf", 0.52, 0.961, 0.5927], ["O", 0.5441, 0.4346, 0.7877], ["Hf", 0.8631, 0.1615, 0.7429], ["O", 0.7251, 0.7984, 0.4895], ["O", 0.4183, 0.4965, 0.8825], ["Hf", 0.2473, 0.3818, 0.7593], ["O", 0.3558, 0.9109, 0.4537], ["Hf", 0.0763, 0.6159, 0.9167], ["O", 0.2701, 0.0428, 0.7819], ["Hf", 0.8109, 0.9, 0.6621], ["O", 0.4679, 0.6486, 0.8303], ["Hf", 0.5148, 0.6482, 0.5413], ["O", 0.7001, 0.2379, 0.4896], ["Hf", 0.1281, 0.8402, 0.848], ["O", 0.9887, 0.4638, 0.8203], ["O", 0.8969, 0.8338, 0.5513], ["O", 0.603, 0.8086, 0.5495], ["Hf", 0.4281, 0.0242, 0.76], ["O", 0.2398, 0.4687, 0.8173], ["O", 0.898, 0.3929, 0.9789], ["O", 0.3786, 0.8662, 0.9812], ["O", 0.3378, 0.5492, 0.7472], ["O", 0.0519, 0.17, 0.8584], ["Al", 0.5554, 0.7589, 0.8071], ["O", 0.5328, 0.1196, 0.7153], ["Hf", 0.898, 0.8757, 0.928], ["Hf", 0.1833, 0.6686, 0.7491], ["O", 0.6236, 0.1143, 0.9783], ["O", 0.2166, 0.7267, 0.8084], ["O", 0.1385, 0.9384, 0.5519], ["Hf", 0.5494, 0.2671, 0.7542], ["O", 0.9974, 0.0051, 0.9054], ["O", 0.8852, 0.5819, 0.5642], ["Hf", 0.8283, 0.4678, 0.5204], ["O", 0.1724, 0.4862, 0.8905], ["O", 0.2802, 0.1501, 0.4889], ["O", 0.1035, 0.5215, 0.7447], ["O", 0.5111, 0.9038, 0.7956], ["Hf", 0.6149, 0.6599, 0.644], ["O", 0.9504, 0.3387, 0.8891], ["Hf", 0.2997, 0.5981, 0.8504], ["O", 0.79, 0.0221, 0.941], ["Hf", 0.7794, 0.6489, 0.7481], ["O", 0.0949, 0.6859, 0.6016], ["O", 0.5131, 0.8115, 0.6301], ["O", 0.0197, 0.0707, 0.7491], ["O", 0.5568, 0.3946, 0.7078], ["Hf", 0.5096, 0.5484, 0.7333], ["O", 0.8065, 0.0231, 0.5029], ["O", 0.9721, 0.7823, 0.8732], ["Hf", 0.8076, 0.4301, 0.9043], ["O", 0.6717, 0.9919, 0.6426], ["Al", 0.6702, 0.9389, 0.5105], ["O", 0.738, 0.3838, 0.8486], ["O", 0.0248, 0.1945, 0.9491], ["O", 0.6795, 0.5775, 0.6964], ["Hf", 0.1594, 0.099, 0.9075], ["O", 0.3713, 0.366, 0.462], ["O", 0.2034, 0.7121, 0.888], ["O", 0.7561, 0.7492, 0.6212], ["Hf", 0.3762, 0.8004, 0.6712], ["O", 0.6984, 0.5849, 0.5214], ["O", 0.9137, 0.5733, 0.8953], ["Hf", 0.7732, 0.7219, 0.5574], ["O", 0.4794, 0.5668, 0.4888], ["O", 0.9032, 0.2892, 0.7002], ["O", 0.8263, 0.4699, 0.6444], ["Hf", 0.9677, 0.5439, 0.6186], ["Hf", 0.2166, 0.7816, 0.5721], ["O", 0.47, 0.2298, 0.9476], ["O", 0.8581, 0.489, 0.7384], ["O", 0.7954, 0.0111, 0.7833], ["Hf", 0.2627, 0.9834, 0.5086], ["Hf", 0.8988, 0.1646, 0.8977], ["O", 0.6801, 0.2404, 0.6609], ["O", 0.6417, 0.0398, 0.5559], ["O", 0.5613, 0.003, 0.4797], ["O", 0.5578, 0.1268, 0.7952], ["O", 0.3566, 0.6845, 0.5617], ["O", 0.6819, 0.8117, 0.8352], ["Hf", 0.1002, 0.3608, 0.8495], ["O", 0.9252, 0.2452, 0.7927], ["O", 0.6754, 0.5781, 0.8832], ["Hf", 0.8166, 0.6979, 0.8492], ["O", 0.8481, 0.3871, 0.4569], ["O", 0.335, 0.418, 0.9672], ["O", 0.8778, 0.753, 0.7901], ["Hf", 0.6167, 0.1643, 0.9093], ["Hf", 0.8441, 0.4014, 0.7962], ["O", 0.064, 0.7977, 0.7287], ["O", 0.3774, 0.2682, 0.7575], ["O", 0.7307, 0.2906, 0.7523]]}, "structure_after_r2scan": {"lattice_angstrom": [[11.361, 0.0, 0.0], [0.0, 11.361, 0.0], [0.0, 0.0, 32.391]], "sites_fractional": [["Ge", 0.9966, 0.9863, 0.4308], ["Ge", 0.2839, 0.2455, 0.4429], ["Ge", 0.9751, 0.4767, 0.4402], ["Ge", 0.2585, 0.7813, 0.4419], ["Ge", 0.4916, 0.9791, 0.4323], ["Ge", 0.7493, 0.2677, 0.4371], ["Ge", 0.4608, 0.4833, 0.4429], ["Ge", 0.7813, 0.7824, 0.438], ["Ge", 0.1258, 0.3595, 0.4022], ["Ge", 0.3874, 0.1282, 0.3921], ["Ge", 0.1317, 0.8756, 0.3898], ["Ge", 0.3643, 0.626, 0.3986], ["Ge", 0.6144, 0.3851, 0.3967], ["Ge", 0.8696, 0.1288, 0.3961], ["Ge", 0.6296, 0.8661, 0.3917], ["Ge", 0.8754, 0.6231, 0.3967], ["Ge", 0.0001, 0.2488, 0.3522], ["Ge", 0.2566, 0.0048, 0.3494], ["Ge", 0.9991, 0.7474, 0.3506], ["Ge", 0.2418, 0.4964, 0.3539], ["Ge", 0.5048, 0.2561, 0.3495], ["Ge", 0.7488, 0.0018, 0.3504], ["Ge", 0.4962, 0.743, 0.3511], ["Ge", 0.7476, 0.5024, 0.3518], ["Ge", 0.125, 0.125, 0.3069], ["Ge", 0.375, 0.375, 0.3069], ["Ge", 0.125, 0.625, 0.3069], ["Ge", 0.375, 0.875, 0.3069], ["Ge", 0.625, 0.125, 0.3069], ["Ge", 0.875, 0.375, 0.3069], ["Ge", 0.625, 0.625, 0.3069], ["Ge", 0.875, 0.875, 0.3069], ["Ge", 0.0, 0.0, 0.2631], ["Ge", 0.25, 0.25, 0.2631], ["Ge", 0.0, 0.5, 0.2631], ["Ge", 0.25, 0.75, 0.2631], ["Ge", 0.5, 0.0, 0.2631], ["Ge", 0.75, 0.25, 0.2631], ["Ge", 0.5, 0.5, 0.2631], ["Ge", 0.75, 0.75, 0.2631], ["Ge", 0.125, 0.375, 0.2192], ["Ge", 0.375, 0.125, 0.2192], ["Ge", 0.125, 0.875, 0.2192], ["Ge", 0.375, 0.625, 0.2192], ["Ge", 0.625, 0.375, 0.2192], ["Ge", 0.875, 0.125, 0.2192], ["Ge", 0.625, 0.875, 0.2192], ["Ge", 0.875, 0.625, 0.2192], ["Ge", 0.0, 0.25, 0.1754], ["Ge", 0.25, 0.0, 0.1754], ["Ge", 0.0, 0.75, 0.1754], ["Ge", 0.25, 0.5, 0.1754], ["Ge", 0.5, 0.25, 0.1754], ["Ge", 0.75, 0.0, 0.1754], ["Ge", 0.5, 0.75, 0.1754], ["Ge", 0.75, 0.5, 0.1754], ["Ge", 0.125, 0.125, 0.1315], ["Ge", 0.375, 0.375, 0.1315], ["Ge", 0.125, 0.625, 0.1315], ["Ge", 0.375, 0.875, 0.1315], ["Ge", 0.625, 0.125, 0.1315], ["Ge", 0.875, 0.375, 0.1315], ["Ge", 0.625, 0.625, 0.1315], ["Ge", 0.875, 0.875, 0.1315], ["Ge", 0.9989, 0.0046, 0.0865], ["Ge", 0.2512, 0.247, 0.0874], ["Ge", 0.0054, 0.4948, 0.0877], ["Ge", 0.2513, 0.748, 0.0884], ["Ge", 0.5066, 0.9956, 0.0881], ["Ge", 0.7487, 0.2503, 0.0874], ["Ge", 0.4996, 0.4999, 0.0856], ["Ge", 0.7484, 0.7516, 0.0867], ["Ge", 0.1276, 0.3677, 0.0422], ["Ge", 0.3782, 0.1176, 0.046], ["Ge", 0.132, 0.8789, 0.0456], ["Ge", 0.3727, 0.6265, 0.0424], ["Ge", 0.6243, 0.3702, 0.0409], ["Ge", 0.8738, 0.1323, 0.0417], ["Ge", 0.6303, 0.8793, 0.0401], ["Ge", 0.8795, 0.6237, 0.0462], ["Ge", 0.9841, 0.2679, 0.9961], ["Ge", 0.2798, 0.975, 0.0021], ["Ge", 0.9846, 0.7733, 0.0071], ["Ge", 0.2417, 0.5026, 0.0005], ["Ge", 0.5165, 0.2166, 0.0004], ["Ge", 0.7475, 0.0175, 0.9957], ["Ge", 0.4841, 0.7674, 0.0002], ["Ge", 0.7795, 0.4791, 0.0038], ["O", 0.8341, 0.0164, 0.7045], ["O", 0.7586, 0.5734, 0.8065], ["Hf", 0.7349, 0.3838, 0.686], ["Hf", 0.6483, 0.0104, 0.8247], ["Hf", 0.9189, 0.906, 0.7545], ["O", 0.0145, 0.7619, 0.9527], ["O", 0.9837, 0.5248, 0.4911], ["O", 0.4649, 0.088, 0.6257], ["O", 0.13, 0.5768, 0.9734], ["O", 0.8063, 0.7964, 0.7126], ["O", 0.7951, 0.3338, 0.5499], ["O", 0.4632, 0.6538, 0.6828], ["Hf", 0.098, 0.1123, 0.795], ["O", 0.0655, 0.0213, 0.4786], ["O", 0.0661, 0.428, 0.6393], ["O", 0.2128, 0.9772, 0.8683], ["O", 0.9657, 0.8929, 0.6432], ["O", 0.5326, 0.3131, 0.8796], ["O", 0.2328, 0.7052, 0.6903], ["O", 0.9128, 0.1166, 0.5613], ["O", 0.5995, 0.6866, 0.7611], ["O", 0.7577, 0.1152, 0.8635], ["O", 0.1384, 0.3206, 0.7169], ["O", 0.5707, 0.5792, 0.5931], ["O", 0.3868, 0.9051, 0.7168], ["Hf", 0.9624, 0.9813, 0.5307], ["Al", 0.5786, 0.1166, 0.6619], ["O", 0.3672, 0.944, 0.5516], ["O", 0.7619, 0.7681, 0.9116], ["O", 0.985, 0.6328, 0.6719], ["Hf", 0.0156, 0.4237, 0.698], ["O", 0.9167, 0.8582, 0.4456], ["Hf", 0.5669, 0.47, 0.846], ["O", 0.2134, 0.7992, 0.4942], ["O", 0.5434, 0.7038, 0.956], ["O", 0.228, 0.0479, 0.959], ["O", 0.0313, 0.9402, 0.8065], ["O", 0.8727, 0.8792, 0.9919], ["Hf", 0.7582, 0.164, 0.5383], ["O", 0.7588, 0.2676, 0.9254], ["O", 0.2415, 0.8486, 0.6289], ["Hf", 0.0814, 0.7768, 0.6612], ["Al", 0.6648, 0.6592, 0.9294], ["O", 0.5542, 0.0366, 0.8777], ["Hf", 0.3711, 0.3527, 0.9131], ["O", 0.2417, 0.2537, 0.893], ["O", 0.7295, 0.5338, 0.9552], ["O", 0.1663, 0.2766, 0.8016], ["Hf", 0.5129, 0.9617, 0.5911], ["O", 0.5409, 0.4372, 0.7868], ["Hf", 0.8536, 0.1627, 0.7394], ["O", 0.7234, 0.7963, 0.488], ["O", 0.4127, 0.4974, 0.8804], ["Hf", 0.2374, 0.3896, 0.7602], ["O", 0.351, 0.9139, 0.4505], ["Hf", 0.0733, 0.6176, 0.9166], ["O", 0.2572, 0.0521, 0.7798], ["Hf", 0.8021, 0.9004, 0.6612], ["O", 0.4623, 0.6537, 0.8291], ["Hf", 0.5108, 0.6475, 0.5405], ["O", 0.6927, 0.225, 0.484], ["Hf", 0.1221, 0.8463, 0.8465], ["O", 0.9847, 0.4574, 0.8198], ["O", 0.8892, 0.8383, 0.552], ["O", 0.5999, 0.8083, 0.5484], ["Hf", 0.4168, 0.0268, 0.7595], ["O", 0.2298, 0.4796, 0.8171], ["O", 0.8941, 0.3931, 0.9798], ["O", 0.3776, 0.869, 0.9813], ["O", 0.3322, 0.5557, 0.7474], ["O", 0.0482, 0.1703, 0.8579], ["Al", 0.5506, 0.7633, 0.8062], ["O", 0.5181, 0.1209, 0.7136], ["Hf", 0.893, 0.8767, 0.9271], ["Hf", 0.1798, 0.6749, 0.7479], ["O", 0.6205, 0.1141, 0.9785], ["O", 0.211, 0.7342, 0.8072], ["O", 0.1331, 0.9389, 0.5498], ["Hf", 0.5415, 0.2691, 0.7514], ["O", 0.9954, 0.0066, 0.906], ["O", 0.8826, 0.5828, 0.5636], ["Hf", 0.8248, 0.4728, 0.5188], ["O", 0.1703, 0.4873, 0.8919], ["O", 0.2742, 0.1492, 0.4854], ["O", 0.0973, 0.5299, 0.743], ["O", 0.5031, 0.9072, 0.795], ["Hf", 0.6055, 0.6612, 0.6435], ["O", 0.948, 0.3392, 0.8897], ["Hf", 0.2956, 0.6055, 0.8498], ["O", 0.7865, 0.023, 0.9412], ["Hf", 0.7759, 0.65, 0.747], ["O", 0.0919, 0.6915, 0.6011], ["O", 0.5047, 0.8123, 0.629], ["O", 0.0101, 0.0704, 0.7444], ["O", 0.5513, 0.4002, 0.7067], ["Hf", 0.504, 0.5513, 0.7337], ["O", 0.8028, 0.019, 0.5008], ["O", 0.9646, 0.7882, 0.8718], ["Hf", 0.8045, 0.4314, 0.9031], ["O", 0.6613, 0.9914, 0.642], ["Al", 0.6665, 0.9341, 0.5097], ["O", 0.7351, 0.3837, 0.8476], ["O", 0.0185, 0.1945, 0.9499], ["O", 0.6756, 0.5801, 0.6956], ["Hf", 0.1581, 0.0979, 0.9067], ["O", 0.3715, 0.365, 0.4602], ["O", 0.1945, 0.7151, 0.8868], ["O", 0.7476, 0.7498, 0.6209], ["Hf", 0.3693, 0.8023, 0.6708], ["O", 0.6937, 0.5866, 0.5211], ["O", 0.9116, 0.5744, 0.8942], ["Hf", 0.7698, 0.7223, 0.5578], ["O", 0.4754, 0.5662, 0.488], ["O", 0.8934, 0.2909, 0.6977], ["O", 0.8248, 0.4709, 0.6433], ["Hf", 0.9671, 0.55, 0.6186], ["Hf", 0.2147, 0.7872, 0.5717], ["O", 0.4701, 0.2379, 0.9483], ["O", 0.8547, 0.4883, 0.7373], ["O", 0.7883, 0.0138, 0.7826], ["Hf", 0.257, 0.9836, 0.5059], ["Hf", 0.896, 0.1651, 0.8979], ["O", 0.6705, 0.2405, 0.6617], ["O", 0.6375, 0.0378, 0.5547], ["O", 0.5536, 0.9953, 0.4801], ["O", 0.5487, 0.1299, 0.7934], ["O", 0.3531, 0.6884, 0.5603], ["O", 0.677, 0.8155, 0.8342], ["Hf", 0.0989, 0.3626, 0.8514], ["O", 0.9277, 0.2425, 0.7888], ["O", 0.6697, 0.5787, 0.8824], ["Hf", 0.8121, 0.7013, 0.8481], ["O", 0.8432, 0.3884, 0.456], ["O", 0.334, 0.426, 0.9666], ["O", 0.8741, 0.7557, 0.7894], ["Hf", 0.6135, 0.1668, 0.909], ["Hf", 0.8402, 0.3996, 0.7951], ["O", 0.0598, 0.8041, 0.7276], ["O", 0.3711, 0.2823, 0.7557], ["O", 0.7243, 0.2921, 0.7521]]}, "definitions": "The barrier for holes is the channel's valence edge less the insulator's, and that for electrons is the insulator's conduction edge less the channel's. By our own rule, the glass's valence edge passes over one filled level for every 20 anions, which in oxides usually puts it 0.2 to 0.7 eV under the highest, and with nitrogen can put it further. Its conduction edge passes over up to as many empty levels that are spread over fewer than ten atoms.", "run_times": ["r²SCAN and HSE06 on the channel's crystal in our DFT code (8 atoms): 44 s on 16 vCPUs (Intel Xeon).", "melt, quench and vibrations of the glass with PET-MAD, 6 runs (103 atoms): 2,058 to 2,235 s each on 4 vCPUs (AMD EPYC).", "r²SCAN relaxation of the glass in our DFT code, 6 runs (103 atoms): 117 to 565 s each on 16 vCPUs (AMD EPYC, Intel Xeon).", "levels of the glass in our DFT code, once with HSE06 and twice with dielectric-dependent PBE0, 6 runs (103 atoms): 446 to 1,844 s each on 16 vCPUs (AMD EPYC, Intel Xeon).", "melt and quench of the insulator on the channel with PET-MAD, 10 runs (228 atoms): 587 to 1,546 s each on 16 vCPUs (AMD EPYC, Intel Xeon).", "r²SCAN relaxation of the stack in our DFT code, 10 runs (228 atoms): 401 to 792 s each on 16 vCPUs (AMD EPYC, Intel Xeon)."]}